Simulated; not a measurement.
{"formula": "Ti2NbN", "space_group": "R-3m", "property": "Bader charges", "method": {"name": "r²SCAN, with Bader's analysis of the density", "program": "our DFT code", "known_error": "In our tests on over 100 crystals, our DFT code's and VASP's mean charges of an element differed by 0.01 e in the median, and by about 0.3 e at most, in perchlorates, where our DFT code's match a calculation with all the electrons."}, "notes": ["A Bader charge is not an oxidation state: in a salt it's usually smaller, and in an alloy it also counts how the atoms share the space.", "Our own script averages the atoms' charges, and gives any maximum of the density on a bond between two like atoms of a non-metal or metalloid to those atoms.", "Electrons between the atoms, as in an electride, count as an atom's unless the density has a maximum there."], "values": {"mean_charges_e": {"Ti": 1.3, "Nb": -0.75, "N": -1.86}, "mean_basin_volumes_Å3": {"Ti": 10.5, "Nb": 23.4, "N": 11.0}}, "structure": {"cell": {"a": 2.961, "c": 21.903}, "sites": [["Ti", "6c", 0, 0, 0.2206], ["Nb", "3a", 0, 0, 0], ["N", "3b", 0, 0, 0.5]], "relaxed_in": "r²SCAN", "starting_structure": "a calculated one from the Alexandria database"}, "ground_state": {"method": "r²SCAN", "program": "our DFT code", "energy_above_hull_meV_per_atom": 67, "magnetic_order": "none"}, "run_times": {"this_property": ["Our DFT code, r²SCAN single point with Bader charges (4 atoms, 4,624 k-points): 18 s on 4 vCPUs (AMD EPYC)."]}}